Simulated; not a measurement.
{"series": "Responses to fields and strains: Fluorite oxides with 1 Ca on cation sites and 1 anion vacancy, in a cell of 32 formula units, as a (001) film at 0% strain", "what_changes": "the host", "about": "These values are gathered from the members' own records, and the series may have further members that aren't given here. A pair of members is compared in the methods that have both. The methods disagree on it if two put it in opposite orders, each by more than any stated margin, and it's otherwise too close to tell if one is within that margin. Signs are counted likewise. A percentage is null where the mean size is within the margin. Agreement between methods doesn't show that they're right.", "quantities": [{"quantity": "the polar phase's static permittivity normal to the film", "methods_and_checks": ["DFT, for one domain at 0 K, from structures that the learned potential PET-MAD proposed. Each functional has its own relaxations. Against measurements, the static permittivity of stress-free cells in r²SCAN+rVV10 had errors of −31 to +145% (8 values) in HfO2 and its alloys and −11 to +27% (6 values) in ZrO2 and its alloys."], "members": [{"member": "Hf0.5Zr0.5O2", "r²SCAN+rVV10": 24.7, "r²SCAN": 25.4, "PBEsol": 25.6, "LDA": 24.2}, {"member": "HfO2", "r²SCAN+rVV10": 21.7, "r²SCAN": 22.4, "PBEsol": 22.7, "LDA": 21.4}, {"member": "ZrO2", "r²SCAN+rVV10": 27.6, "r²SCAN": 28.4, "PBEsol": 28.4, "LDA": 26.8}], "agreement": {"margin": 0.3, "all methods": {"on_each_member's_sign": {"agree": 3, "disagree": 0}, "on_each_pair's_order": {"agree": 3, "disagree": 0}}, "r²SCAN against r²SCAN+rVV10": {"on_each_member's_sign": {"agree": 3, "disagree": 0}, "on_each_pair's_order": {"agree": 3, "disagree": 0}, "mean_difference": 0.733, "mean_absolute_difference_as_percent_of_the_mean_size": 3.0, "mean_absolute_difference_in_changes_between_members_as_percent_of_their_mean_size": 1.7}, "PBEsol against r²SCAN+rVV10": {"on_each_member's_sign": {"agree": 3, "disagree": 0}, "on_each_pair's_order": {"agree": 3, "disagree": 0}, "mean_difference": 0.9, "mean_absolute_difference_as_percent_of_the_mean_size": 3.6, "mean_absolute_difference_in_changes_between_members_as_percent_of_their_mean_size": 3.4}, "LDA against r²SCAN+rVV10": {"on_each_member's_sign": {"agree": 3, "disagree": 0}, "on_each_pair's_order": {"agree": 3, "disagree": 0}, "mean_difference": -0.533, "mean_absolute_difference_as_percent_of_the_mean_size": 2.2, "mean_absolute_difference_in_changes_between_members_as_percent_of_their_mean_size": 8.5}}}, {"quantity": "the polar phase's e33, in C/m²", "methods_and_checks": ["DFT, for one domain at 0 K, from structures that the learned potential PET-MAD proposed. Each functional has its own relaxations. Signs are for an axis along the polarisation, as counted from the fluorite structure. This quantity wasn't checked against measurements in HfO2 or ZrO2."], "members": [{"member": "Hf0.5Zr0.5O2", "r²SCAN+rVV10": -1.38, "r²SCAN": -1.21, "PBEsol": -1.28, "LDA": -1.48}, {"member": "HfO2", "r²SCAN+rVV10": -1.3, "r²SCAN": -1.17, "PBEsol": -1.22, "LDA": -1.36}, {"member": "ZrO2", "r²SCAN+rVV10": -1.49, "r²SCAN": -1.29, "PBEsol": -1.38, "LDA": -1.62}], "agreement": {"margin": 0.015, "all methods": {"on_each_member's_sign": {"agree": 3, "disagree": 0}, "on_each_pair's_order": {"agree": 3, "disagree": 0}}, "r²SCAN against r²SCAN+rVV10": {"on_each_member's_sign": {"agree": 3, "disagree": 0}, "on_each_pair's_order": {"agree": 3, "disagree": 0}, "mean_difference": 0.167, "mean_absolute_difference_as_percent_of_the_mean_size": 12.0, "mean_absolute_difference_in_changes_between_members_as_percent_of_their_mean_size": 36.8}, "PBEsol against r²SCAN+rVV10": {"on_each_member's_sign": {"agree": 3, "disagree": 0}, "on_each_pair's_order": {"agree": 3, "disagree": 0}, "mean_difference": 0.0967, "mean_absolute_difference_as_percent_of_the_mean_size": 7.0, "mean_absolute_difference_in_changes_between_members_as_percent_of_their_mean_size": 15.8}, "LDA against r²SCAN+rVV10": {"on_each_member's_sign": {"agree": 3, "disagree": 0}, "on_each_pair's_order": {"agree": 3, "disagree": 0}, "mean_difference": -0.0967, "mean_absolute_difference_as_percent_of_the_mean_size": 7.0, "mean_absolute_difference_in_changes_between_members_as_percent_of_their_mean_size": 36.8}}}, {"quantity": "the polar phase's d33 with its plane clamped, in pm/V", "methods_and_checks": ["DFT, for one domain at 0 K, from structures that the learned potential PET-MAD proposed. Each functional has its own relaxations. Signs are for an axis along the polarisation, as counted from the fluorite structure. This quantity wasn't checked against measurements in HfO2 or ZrO2."], "members": [{"member": "Hf0.5Zr0.5O2", "r²SCAN+rVV10": -3.59, "r²SCAN": -3.14, "PBEsol": -3.48, "LDA": -3.86}, {"member": "HfO2", "r²SCAN+rVV10": -3.26, "r²SCAN": -2.94, "PBEsol": -3.21, "LDA": -3.44}, {"member": "ZrO2", "r²SCAN+rVV10": -4.02, "r²SCAN": -3.44, "PBEsol": -3.84, "LDA": -4.36}], "agreement": {"margin": 0.05, "all methods": {"on_each_member's_sign": {"agree": 3, "disagree": 0}, "on_each_pair's_order": {"agree": 3, "disagree": 0}}, "r²SCAN against r²SCAN+rVV10": {"on_each_member's_sign": {"agree": 3, "disagree": 0}, "on_each_pair's_order": {"agree": 3, "disagree": 0}, "mean_difference": 0.45, "mean_absolute_difference_as_percent_of_the_mean_size": 12.4, "mean_absolute_difference_in_changes_between_members_as_percent_of_their_mean_size": 34.2}, "PBEsol against r²SCAN+rVV10": {"on_each_member's_sign": {"agree": 3, "disagree": 0}, "on_each_pair's_order": {"agree": 3, "disagree": 0}, "mean_difference": 0.113, "mean_absolute_difference_as_percent_of_the_mean_size": 3.1, "mean_absolute_difference_in_changes_between_members_as_percent_of_their_mean_size": 17.1}, "LDA against r²SCAN+rVV10": {"on_each_member's_sign": {"agree": 3, "disagree": 0}, "on_each_pair's_order": {"agree": 3, "disagree": 0}, "mean_difference": -0.263, "mean_absolute_difference_as_percent_of_the_mean_size": 7.3, "mean_absolute_difference_in_changes_between_members_as_percent_of_their_mean_size": 21.1}}}, {"quantity": "the tetragonal phase's static permittivity normal to the film, with its fourfold axis in the film's plane", "methods_and_checks": ["DFT, for one domain at 0 K, from structures that the learned potential PET-MAD proposed. Each functional has its own relaxations. Against measurements, the static permittivity of stress-free cells in r²SCAN+rVV10 had errors of −31 to +145% (8 values) in HfO2 and its alloys and −11 to +27% (6 values) in ZrO2 and its alloys."], "members": [{"member": "Hf0.5Zr0.5O2", "r²SCAN+rVV10": 83.5, "r²SCAN": 121.1, "PBEsol": 93.7, "LDA": 64.7}, {"member": "HfO2", "note": "In r²SCAN the tetragonal cell has distorted with the cell's own period, and only 44% of the Hf and Zr that could have eight bonds keep them. That can halve its permittivity. The other methods are in a less distorted form. The tetragonal phase's ions don't respond linearly to fields of ±1 MV/cm in r²SCAN+rVV10, so its linear values may hold only for much smaller ones. The tetragonal phase's atoms moved further after its cell was relaxed, which leaves a stress of 0.4 GPa in r²SCAN.", "r²SCAN+rVV10": 233.4, "r²SCAN": 56.6, "PBEsol": 196.6, "LDA": 100.8}, {"member": "ZrO2", "r²SCAN+rVV10": 66.4, "r²SCAN": 79.7, "PBEsol": 73.8, "LDA": 55.0}], "agreement": {"margin": 0.6, "all methods": {"on_each_member's_sign": {"agree": 3, "disagree": 0}, "on_each_pair's_order": {"agree": 1, "disagree": 2}}, "r²SCAN against r²SCAN+rVV10": {"on_each_member's_sign": {"agree": 3, "disagree": 0}, "on_each_pair's_order": {"agree": 1, "disagree": 2}, "mean_difference": -42.0, "mean_absolute_difference_as_percent_of_the_mean_size": 59.4, "mean_absolute_difference_in_changes_between_members_as_percent_of_their_mean_size": 128.4}, "PBEsol against r²SCAN+rVV10": {"on_each_member's_sign": {"agree": 3, "disagree": 0}, "on_each_pair's_order": {"agree": 3, "disagree": 0}, "mean_difference": -6.4, "mean_absolute_difference_as_percent_of_the_mean_size": 14.2, "mean_absolute_difference_in_changes_between_members_as_percent_of_their_mean_size": 28.1}, "LDA against r²SCAN+rVV10": {"on_each_member's_sign": {"agree": 3, "disagree": 0}, "on_each_pair's_order": {"agree": 3, "disagree": 0}, "mean_difference": -54.3, "mean_absolute_difference_as_percent_of_the_mean_size": 42.5, "mean_absolute_difference_in_changes_between_members_as_percent_of_their_mean_size": 72.6}}}, {"quantity": "the monoclinic phase's static permittivity normal to the film, with its long axis (when stress-free) along the film's normal and its twofold axis in the film's plane", "methods_and_checks": ["DFT, for one domain at 0 K, from structures that the learned potential PET-MAD proposed. Each functional has its own relaxations. Against measurements, the static permittivity of stress-free cells in r²SCAN+rVV10 had errors of −31 to +145% (8 values) in HfO2 and its alloys and −11 to +27% (6 values) in ZrO2 and its alloys."], "members": [{"member": "Hf0.5Zr0.5O2", "r²SCAN+rVV10": 15.5, "r²SCAN": 15.9, "PBEsol": 16.2, "LDA": 15.2}, {"member": "HfO2", "r²SCAN+rVV10": 14.6, "r²SCAN": 15.0, "PBEsol": 15.3, "LDA": 14.5}, {"member": "ZrO2", "r²SCAN+rVV10": 16.4, "r²SCAN": 16.8, "PBEsol": 17.0, "LDA": 16.0}], "agreement": {"margin": 0.2, "all methods": {"on_each_member's_sign": {"agree": 3, "disagree": 0}, "on_each_pair's_order": {"agree": 3, "disagree": 0}}, "r²SCAN against r²SCAN+rVV10": {"on_each_member's_sign": {"agree": 3, "disagree": 0}, "on_each_pair's_order": {"agree": 3, "disagree": 0}, "mean_difference": 0.4, "mean_absolute_difference_as_percent_of_the_mean_size": 2.6, "mean_absolute_difference_in_changes_between_members_as_percent_of_their_mean_size": 0.0}, "PBEsol against r²SCAN+rVV10": {"on_each_member's_sign": {"agree": 3, "disagree": 0}, "on_each_pair's_order": {"agree": 3, "disagree": 0}, "mean_difference": 0.667, "mean_absolute_difference_as_percent_of_the_mean_size": 4.3, "mean_absolute_difference_in_changes_between_members_as_percent_of_their_mean_size": 5.6}, "LDA against r²SCAN+rVV10": {"on_each_member's_sign": {"agree": 3, "disagree": 0}, "on_each_pair's_order": {"agree": 3, "disagree": 0}, "mean_difference": -0.267, "mean_absolute_difference_as_percent_of_the_mean_size": 1.7, "mean_absolute_difference_in_changes_between_members_as_percent_of_their_mean_size": 16.7}}}]}